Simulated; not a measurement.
{"formula": "BaCuP", "space_group": "P2_13", "property": "spin–orbit splittings at the band edges", "method": {"name": "r²SCAN with spin–orbit coupling", "program": "dft", "known_error": "In our tests on 11 semiconductors with no atom heavier than tellurium, r²SCAN's split-off energies were typically 5% under the measured ones (in Carrier and Wei, arXiv:cond-mat/0403409), while its gaps are usually too narrow, and its spin splittings have had only one test against measurement (Sakano et al., arXiv:1205.3005)."}, "notes": ["The bands, and so the gap, were made self-consistent with spin–orbit coupling, with no atom moved.", "Coordinates of k are in the reciprocal axes of the conventional cell."], "caution": "The crystal's structure or ground state is in some doubt; see the notes after the results.", "structure": {"cell": {"a": 6.515}, "sites": [["Ba", "4a", 0.107, 0.107, 0.107], ["Cu", "4a", 0.3928, 0.3928, 0.3928], ["P", "4a", 0.828, 0.828, 0.828]], "relaxed_in": "r²SCAN", "starting_structure": "a calculated one from the Alexandria database"}, "values": {"r²SCAN_gap_without_the_coupling_eV": 1.04, "r²SCAN_gap_with_the_coupling_eV": 1.02, "valence_top_at": "near k = (0.46, 0.42, 0)", "conduction_bottom_at": "near k = (0.46, 0, 0)", "valence_spin_splitting_meV": 7, "conduction_spin_splitting_meV": 22}, "ground_state": {"method": "r²SCAN", "program": "dft", "energy_above_hull_meV_per_atom": 20, "magnetic_order": "none"}, "notes_on_the_results": {"notes": ["Without the coupling, neither edge is a threefold level that lies clear of the other bands, so no split-off energy is given.", "Spins at the valence edge: the band's two branches lie 7.0 meV apart. The edge lies 0.090 Å⁻¹ from M, where time reversal makes them meet, and 7.5 meV higher than the band there. That is more than the splitting, so the edge has been moved by something else, and no linear coefficient describes it.", "Spins at the conduction edge: the band's two branches lie 22 meV apart. The edge lies 0.040 Å⁻¹ from X, where time reversal makes them meet, and 18 meV lower than the band there. At X another level lies only 15 meV away, so no one linear coefficient describes it. In the directions that were tried, a step of 0.004 Å⁻¹ parts the two levels nearest the gap as an α of up to 0.96 eV Å would, which doesn't count.", "The remaining notes are on the crystal's structure and ground state.", "The crystal lies 20 meV per atom above another structure of this formula, one from the Materials Project in space group P6_3/mmc.", "At its size, the gap in r²SCAN is typically 20 to 40% too narrow, by our tests, and can be under half the real one."]}, "run_times": {"this_property": ["r²SCAN+SOC single point with band energies (12 atoms, 32 k-points, with a search for the band edges over many further k-points): 27 s on 16 vCPUs (AMD EPYC)."]}}